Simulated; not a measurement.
{"formula": "Cd2SnBr6", "space_group": "C2/m", "property": "relaxed structure and formation energy", "method": {"name": "r²SCAN+rVV10", "program": "dft", "known_error": "On layered crystals in our tests, it missed measured formation enthalpies by 0.08 eV per atom and volumes by 1.9% on average. Its competing phases and elements may have used any of our builds. Put on one zero, their energies agreed within 0.13 meV per atom in nine of ten, but about one magnetic run in fifty ended in another state."}, "notes": ["A learned potential took the relaxation's first steps, and DFT finished it. No distortion of lower symmetry was looked for, except any that an order of spins or orbitals brings, so the crystal may be unstable against one.", "The values with spin–orbit coupling rest on a further run, with no atom moved. All the others leave it out.", "The hull is built from a list of measured and predicted phases of these elements, in the same method. Most of those were relaxed by a learned potential and then loosely by DFT, which in a few left the potential's cell as it was.", "A label such as Br1 counts that element's sites, in the structure's order.", "The formation energy is relative to hcp Cd, grey Sn and solid Br₂.", "Our list of phases has no other structure of this formula, so none was compared.", "The gap of a halide in r²SCAN+rVV10 is typically 25 to 35% too narrow, by our tests."], "values": {"formation_energy_eV_per_atom": -0.95, "energy_above_hull_meV_per_atom": 26, "cohesive_energy_eV_per_atom": 2.62, "band_gap_eV": 2.5, "gap_is_direct": false, "least_direct_gap_eV": 3.07, "density_g_per_cm3": 4.97, "volume_Å3_per_atom": 30.58, "magnetic_order": "none", "formation_energy_with_spin_orbit_eV_per_atom": -0.943, "band_gap_with_spin_orbit_eV": 2.49, "least_direct_gap_with_spin_orbit_eV": 2.98, "dimensions_of_bonding": 2, "is_polar": false, "nearest_neighbours_Å": {"Cd–Br": 2.77, "Sn–Br": 2.97}, "neighbours": {"Cd": "6 Br (1 at 2.77, 1 at 2.78 and 4 at 2.80 Å) [CdBr₆ octahedron, angles 87 to 93°]", "Sn": "6 Br (4 at 2.97 and 2 at 2.98 Å) [SnBr₆ octahedron, angles 84 to 96°]", "Br1": "2 Cd at 2.80 Å and 1 Sn at 2.98 Å", "Br2": "3 Cd (1 at 2.77 and 2 at 2.80 Å)", "Br3": "1 Cd at 2.78 Å and 2 Sn at 2.97 Å"}, "shortest_distances_of_other_pairs_Å": {"Cd–Cd": 3.99}, "lowest_mixture_of_other_formulas": [{"formula": "CdBr2", "space_group": "P6_3mc", "share_of_atoms": 0.667, "formation_energy_eV_per_atom": -1.048, "structure_is_from": "the Materials Project"}, {"formula": "SnBr2", "space_group": "Pnma", "share_of_atoms": 0.333, "formation_energy_eV_per_atom": -0.832, "structure_is_from": "the Materials Project"}], "energy_above_that_mixture_meV_per_atom": 26}, "structure": {"cell": {"a": 17.166, "b": 4.064, "c": 8.002, "beta": 99.55}, "sites": [["Cd", "4i", 0.3306, 0, 0.6593], ["Sn", "2a", 0, 0, 0], ["Br", "4i", 0.1753, 0, 0.1023], ["Br", "4i", 0.1672, 0, 0.5808], ["Br", "4i", 0.495, 0, 0.7282]], "relaxed_in": "r²SCAN+rVV10", "before_relaxation": {"source": "a calculated one from the Alexandria database", "space_group": "C2/m", "cell": {"a": 18.142, "b": 4.149, "c": 8.461, "beta": 103.01}, "sites": [["Cd", "4i", 0.3302, 0, 0.6607], ["Sn", "2a", 0, 0, 0], ["Br", "4i", 0.1705, 0, 0.1101], ["Br", "4i", 0.1714, 0, 0.5696], ["Br", "4i", 0.4903, 0, 0.739]]}}, "notes_on_the_results": {"notes": ["Through its 6 Br, Cd shares edges with 4 Cd and 2 Sn. Through its 6 Br, Sn shares edges with 4 Cd and 2 Sn.", "The strongest bonds, judged by their lengths, form layers, and the shortest contact between those is Br–Br at 3.68 Å.", "No moments survive from a start with parallel spins.", "The band gap is indirect, from a point near k = (0.96, 0.15, −0.5) to Γ. The least direct gap lies at a point near k = (0.2, 0, −0.37). Here k is in the reciprocal axes of the conventional cell."]}, "run_times": {"relaxation_and_ground_state": ["The learned potential PET-MAD, first guess at the structure, which DFT may not use (9 atoms): 11 s on 4 vCPUs (Intel Xeon).", "r²SCAN+rVV10 single point, 2 runs (9 atoms): 10 s (25 k-points) and 14 s (36 k-points, spin-polarised) on 4 vCPUs (Intel Xeon).", "r²SCAN+rVV10 relaxation, 2 runs (9 atoms): 7 s (36 k-points, 6 steps) and 7 s (162 k-points, 2 steps) on 16 vCPUs (AMD EPYC).", "r²SCAN+rVV10 single point with band energies (9 atoms, 36 k-points, bands at 86 k-points): 7 s on 16 vCPUs (AMD EPYC).", "r²SCAN+rVV10 single point with band energies, 2 runs (9 atoms, 36 k-points): 8 s (bands at 50 k-points) and 16 s (bands at 41 k-points) on 4 vCPUs.", "r²SCAN+rVV10+SOC single point with band energies (9 atoms, 25 k-points, bands at 13 k-points): 6 s on 16 vCPUs (AMD EPYC).", "Together these used 11 vCPU-minutes."]}}